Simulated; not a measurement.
{"material": "amorphous Mg₀.₉P₀.₁O₁.₁₅ on Si", "family": "amorphous insulators on silicon, germanium and other cubic channels", "design": {"channel": "Si", "host": "Mg", "guest": "P", "share": 0.1, "nitrogen": 0}, "what": "one periodic stack of amorphous Mg₀.₉P₀.₁O₁.₁₅ and Si(001), with two interfaces", "formula": "Mg59O90P6Si88", "method": "A stack is periodic, with two abrupt interfaces on Si(001), and has no native oxide, interlayer, hydrogen or fixed charge. The insulator has just enough extra anions to take the electrons of the faces' cut bonds. The insulator was melted and quenched between the faces by the learned potential PET-MAD, with every mass set to 25 u, under restraints that keep the channel whole, its back bonds free of anions, the anions apart and the film unpolarised. Then r²SCAN relaxed it for up to about eight steps at one k-point, with the channel's inner planes held, and lined up the two sides by the potentials at their atoms. The insulator's edges are medians over 6 cells of the glass alone, which PET-MAD quenched and r²SCAN relaxed. They are from PBE0 with 1/ε∞ of exact exchange, in one snapshot of PET-MAD's zero-point and 300 K vibrations. The channel's edges are HSE06's at r²SCAN's lattice, with the valence edge raised as spin–orbit coupling raises r²SCAN's. The code is our DFT code, but for the channel's lattice and spin–orbit shift and the glass's ε∞, which are VASP's.", "check_against_measurements": {"summary": "This method failed its check, against internal photoemission from one group on 12 channels and photoemission from seven groups on silicon. Between channels, a change in the insulator's conduction edge over the channel's valence edge was 0.68 eV off (root mean square), where 0.5 was allowed and predicting no change gives 0.70. A change of insulator was 0.69 eV off for electrons, against 0.64, and 0.87 for holes, against 0.92. Without silica, both were about twice as far off as predicting no change. Against internal photoemission, the conduction edges of insulators other than silica lay 0.5 eV too low on silicon, on average, and 0.5 eV too high on germanium. Barriers for holes were 0.7 eV too high on average, and Al₂O₃'s and HfO₂'s on silicon 0.9 to 2.3 eV too high. Nine of the alloy channels weren't compared, SiGe among them. The channel's gap, which the barrier for electrons subtracts, is unchecked, as are the density, the permittivity and the bonds.", "properties": {}}, "caveats": ["The potential feels no long-range field, and it sets where the ions near the interface end up, and so the interface's dipole. Melting eight pairs again in r²SCAN moved their mean barriers by up to 0.7 eV, and the standard errors leave that out.", "A stack has a gap if r²SCAN gives it over 0.3 eV at its one k-point. The others are averaged in, and the mean is unsound if they are the majority.", "By our own rule, a cell is partly crystallised if its cations' strongest Bragg peak is over half a perfect crystal's. Glassy ones have 0.15 to 0.4 of it, and some lie between.", "The hybrid's gaps of these glasses can miss those of real films by about 2 eV either way. Silica's is 9.9 eV against a measured 8.9 (Afanas'ev and Stesmans, 2000)."], "against_photoemission": "This very pair wasn't compared. In the check's MgO on Si, the insulator's conduction edge over the channel's valence edge is 0.80 eV below one group's measured value, and the barrier for holes is 0.31 eV above what follows from that group's gap of the insulator. This design may miss by another amount.", "this_stack": {"electron_barrier_ev": 1.616, "hole_barrier_ev": 3.544, "r2scan_gap_at_one_k_point_ev": 1.19}, "mean_of_all_stacks": {"electron_barrier_ev": 1.872, "hole_barrier_ev": 3.289, "percent_with_a_gap": 60.0}, "partly_crystallised": false, "strongest_bragg_peak_of_the_cations": 0.178, "mean_atom_of_the_channel_faces": {"bonds_to_insulator_anions": 2.062, "bonds_to_insulator_cations": 0.062, "bonds_along_the_face": 0.0, "share_with_under_four_bonds": 0.0}, "largest_force_left_ev_angstrom": 0.094, "quench_ps": 14.1, "structure_from_learned_potential": {"lattice_angstrom": [[10.88, 0.0, 0.0], [0.0, 10.88, 0.0], [0.0, 0.0, 31.945]], "sites_fractional": [["Si", 0.9857, 0.971, 0.4255], ["Si", 0.2602, 0.281, 0.4279], ["Si", 0.024, 0.5166, 0.4285], ["Si", 0.229, 0.7204, 0.4203], ["Si", 0.5175, 0.0332, 0.4273], ["Si", 0.7192, 0.2441, 0.4293], ["Si", 0.4725, 0.4888, 0.427], ["Si", 0.784, 0.7618, 0.4298], ["Si", 0.122, 0.3776, 0.383], ["Si", 0.3711, 0.1325, 0.3847], ["Si", 0.1185, 0.866, 0.3801], ["Si", 0.3709, 0.6173, 0.3796], ["Si", 0.6147, 0.3763, 0.3839], ["Si", 0.8708, 0.1269, 0.3893], ["Si", 0.6261, 0.8732, 0.3902], ["Si", 0.8788, 0.621, 0.3844], ["Si", 0.996, 0.2459, 0.343], ["Si", 0.2486, 0.0003, 0.3417], ["Si", 0.9959, 0.7439, 0.3386], ["Si", 0.2459, 0.4959, 0.3384], ["Si", 0.496, 0.2511, 0.34], ["Si", 0.7495, 0.9991, 0.3438], ["Si", 0.5027, 0.7516, 0.3429], ["Si", 0.7469, 0.4989, 0.3421], ["Si", 0.125, 0.125, 0.298], ["Si", 0.375, 0.375, 0.298], ["Si", 0.125, 0.625, 0.298], ["Si", 0.375, 0.875, 0.298], ["Si", 0.625, 0.125, 0.298], ["Si", 0.875, 0.375, 0.298], ["Si", 0.625, 0.625, 0.298], ["Si", 0.875, 0.875, 0.298], ["Si", 0.0, 0.0, 0.2554], ["Si", 0.25, 0.25, 0.2554], ["Si", 0.0, 0.5, 0.2554], ["Si", 0.25, 0.75, 0.2554], ["Si", 0.5, 0.0, 0.2554], ["Si", 0.75, 0.25, 0.2554], ["Si", 0.5, 0.5, 0.2554], ["Si", 0.75, 0.75, 0.2554], ["Si", 0.125, 0.375, 0.2129], ["Si", 0.375, 0.125, 0.2129], ["Si", 0.125, 0.875, 0.2129], ["Si", 0.375, 0.625, 0.2129], ["Si", 0.625, 0.375, 0.2129], ["Si", 0.875, 0.125, 0.2129], ["Si", 0.625, 0.875, 0.2129], ["Si", 0.875, 0.625, 0.2129], ["Si", 0.0, 0.25, 0.1703], ["Si", 0.25, 0.0, 0.1703], ["Si", 0.0, 0.75, 0.1703], ["Si", 0.25, 0.5, 0.1703], ["Si", 0.5, 0.25, 0.1703], ["Si", 0.75, 0.0, 0.1703], ["Si", 0.5, 0.75, 0.1703], ["Si", 0.75, 0.5, 0.1703], ["Si", 0.125, 0.125, 0.1277], ["Si", 0.375, 0.375, 0.1277], ["Si", 0.125, 0.625, 0.1277], ["Si", 0.375, 0.875, 0.1277], ["Si", 0.625, 0.125, 0.1277], ["Si", 0.875, 0.375, 0.1277], ["Si", 0.625, 0.625, 0.1277], ["Si", 0.875, 0.875, 0.1277], ["Si", 0.0059, 0.9921, 0.0844], ["Si", 0.2542, 0.2472, 0.0846], ["Si", 0.9999, 0.5032, 0.0867], ["Si", 0.2509, 0.7518, 0.0811], ["Si", 0.4993, 0.9993, 0.085], ["Si", 0.745, 0.2546, 0.0892], ["Si", 0.4966, 0.5045, 0.0819], ["Si", 0.7503, 0.7491, 0.0833], ["Si", 0.1267, 0.3792, 0.046], ["Si", 0.3754, 0.1188, 0.0403], ["Si", 0.1342, 0.8809, 0.0347], ["Si", 0.3765, 0.6303, 0.0342], ["Si", 0.6315, 0.3757, 0.0435], ["Si", 0.8684, 0.1254, 0.0515], ["Si", 0.6215, 0.8739, 0.0412], ["Si", 0.8858, 0.6291, 0.0414], ["Si", 0.9822, 0.2575, 0.0113], ["Si", 0.281, 0.9979, 0.9823], ["Si", 0.0247, 0.7249, 0.9928], ["Si", 0.2262, 0.51, 0.9973], ["Si", 0.53, 0.2276, 0.0017], ["Si", 0.7365, 0.0229, 0.0063], ["Si", 0.4935, 0.7768, 0.9904], ["Si", 0.7881, 0.4729, 0.0041], ["O", 0.9703, 0.465, 0.4731], ["O", 0.2499, 0.0022, 0.5274], ["Mg", 0.0527, 0.3311, 0.5116], ["O", 0.0589, 0.102, 0.7629], ["O", 0.566, 0.6949, 0.8596], ["O", 0.3182, 0.7006, 0.5484], ["Mg", 0.8495, 0.1409, 0.5747], ["P", 0.9886, 0.8749, 0.5858], ["O", 0.4366, 0.1153, 0.7869], ["Mg", 0.492, 0.859, 0.6698], ["P", 0.1064, 0.1677, 0.8017], ["Mg", 0.1324, 0.6254, 0.7769], ["O", 0.2481, 0.5114, 0.6301], ["O", 0.3011, 0.7798, 0.4599], ["O", 0.209, 0.2636, 0.7942], ["O", 0.0561, 0.1716, 0.9781], ["O", 0.2282, 0.5128, 0.7428], ["Mg", 0.9019, 0.7486, 0.7895], ["O", 0.6859, 0.8171, 0.5574], ["Mg", 0.3825, 0.6101, 0.7366], ["O", 0.8786, 0.8748, 0.4475], ["P", 0.6225, 0.9387, 0.5733], ["O", 0.969, 0.7633, 0.947], ["Mg", 0.3927, 0.598, 0.6525], ["O", 0.3252, 0.1204, 0.9535], ["O", 0.8201, 0.9834, 0.9669], ["Mg", 0.409, 0.6824, 0.4979], ["O", 0.1825, 0.3949, 0.5502], ["O", 0.6497, 0.3596, 0.6635], ["O", 0.5663, 0.7388, 0.9474], ["Mg", 0.266, 0.5468, 0.5701], ["Mg", 0.8816, 0.8203, 0.8896], ["Mg", 0.3123, 0.3538, 0.7477], ["Mg", 0.316, 0.3507, 0.5099], ["O", 0.6222, 0.9008, 0.7075], ["O", 0.9591, 0.5778, 0.7856], ["O", 0.6947, 0.0487, 0.5575], ["O", 0.9676, 0.9077, 0.5384], ["O", 0.9969, 0.525, 0.6792], ["Mg", 0.502, 0.0236, 0.8333], ["Mg", 0.853, 0.2555, 0.7808], ["Mg", 0.1488, 0.4113, 0.8742], ["O", 0.8431, 0.0645, 0.6941], ["O", 0.1991, 0.8214, 0.8629], ["Mg", 0.4433, 0.0845, 0.7261], ["O", 0.2675, 0.6334, 0.8228], ["O", 0.9441, 0.8615, 0.834], ["O", 0.45, 0.9604, 0.8895], ["Mg", 0.6899, 0.7186, 0.6149], ["O", 0.9647, 0.4289, 0.8806], ["O", 0.3553, 0.9703, 0.6892], ["O", 0.964, 0.0534, 0.9017], ["O", 0.2751, 0.4237, 0.9586], ["O", 0.5156, 0.194, 0.8615], ["O", 0.6169, 0.3311, 0.572], ["Mg", 0.1374, 0.069, 0.892], ["Mg", 0.7118, 0.0243, 0.7389], ["O", 0.1397, 0.246, 0.8975], ["O", 0.7225, 0.6871, 0.8007], ["Mg", 0.0021, 0.9955, 0.9589], ["O", 0.3289, 0.4049, 0.8652], ["Mg", 0.7633, 0.9368, 0.6608], ["O", 0.9337, 0.7467, 0.5911], ["Mg", 0.5818, 0.2232, 0.7781], ["Mg", 0.8262, 0.8131, 0.5167], ["O", 0.1609, 0.0653, 0.8308], ["O", 0.1158, 0.6048, 0.9794], ["O", 0.7339, 0.1169, 0.794], ["Mg", 0.979, 0.3426, 0.6691], ["Mg", 0.4685, 0.1275, 0.916], ["O", 0.5135, 0.5684, 0.4671], ["Mg", 0.6358, 0.5366, 0.6732], ["O", 0.9143, 0.9784, 0.6099], ["O", 0.76, 0.5532, 0.6191], ["P", 0.5945, 0.7294, 0.8136], ["O", 0.1165, 0.234, 0.6497], ["O", 0.197, 0.2567, 0.4736], ["O", 0.6049, 0.1722, 0.72], ["O", 0.086, 0.0066, 0.4607], ["O", 0.3461, 0.2315, 0.7051], ["Mg", 0.2598, 0.9519, 0.4689], ["O", 0.5394, 0.6913, 0.6467], ["Mg", 0.4839, 0.3162, 0.6768], ["Mg", 0.975, 0.9676, 0.7299], ["Mg", 0.2139, 0.8603, 0.7055], ["O", 0.8253, 0.6456, 0.883], ["O", 0.4133, 0.3041, 0.6131], ["Mg", 0.7528, 0.2327, 0.6879], ["O", 0.7306, 0.9283, 0.8791], ["O", 0.3698, 0.3828, 0.4456], ["O", 0.7385, 0.5116, 0.9582], ["Mg", 0.9853, 0.0961, 0.6529], ["Mg", 0.9527, 0.2489, 0.8868], ["O", 0.4306, 0.2358, 0.5381], ["O", 0.4628, 0.4925, 0.6993], ["O", 0.7395, 0.3881, 0.807], ["Mg", 0.4256, 0.5222, 0.8329], ["O", 0.1094, 0.8072, 0.7605], ["Mg", 0.6657, 0.6042, 0.9097], ["O", 0.6308, 0.1185, 0.9856], ["O", 0.5116, 0.2872, 0.9539], ["O", 0.9761, 0.1895, 0.5363], ["O", 0.6239, 0.9282, 0.6216], ["Mg", 0.5833, 0.8458, 0.897], ["O", 0.9933, 0.2313, 0.822], ["O", 0.7245, 0.5762, 0.7253], ["Mg", 0.0761, 0.0539, 0.5199], ["O", 0.1217, 0.6044, 0.8814], ["O", 0.7672, 0.2391, 0.8998], ["Mg", 0.6818, 0.3523, 0.9363], ["Mg", 0.7945, 0.9604, 0.8198], ["Mg", 0.8631, 0.5148, 0.8367], ["O", 0.8606, 0.2456, 0.6285], ["O", 0.4729, 0.3849, 0.7886], ["Mg", 0.9046, 0.6364, 0.6418], ["Mg", 0.4187, 0.0663, 0.5249], ["Mg", 0.7296, 0.7604, 0.7208], ["O", 0.5052, 0.6434, 0.7868], ["O", 0.4365, 0.001, 0.4683], ["Mg", 0.6551, 0.3109, 0.8569], ["O", 0.1819, 0.9542, 0.9427], ["P", 0.4788, 0.3324, 0.5708], ["Mg", 0.1092, 0.8963, 0.8144], ["Mg", 0.7388, 0.3791, 0.613], ["O", 0.3851, 0.8811, 0.9742], ["O", 0.4251, 0.4537, 0.5524], ["O", 0.2949, 0.7037, 0.6919], ["O", 0.3359, 0.6774, 0.8982], ["O", 0.1279, 0.6219, 0.4395], ["Mg", 0.1727, 0.5589, 0.6845], ["O", 0.8047, 0.7669, 0.6646], ["O", 0.4861, 0.9393, 0.5602], ["Mg", 0.3754, 0.2597, 0.8274], ["O", 0.0964, 0.986, 0.6855], ["O", 0.5751, 0.8668, 0.8074], ["O", 0.5847, 0.4494, 0.8922], ["Mg", 0.4198, 0.4163, 0.9178], ["O", 0.8308, 0.8839, 0.7574], ["Mg", 0.2186, 0.3361, 0.6116], ["Mg", 0.6279, 0.4941, 0.7693], ["Mg", 0.9651, 0.5817, 0.9146], ["Mg", 0.8903, 0.5031, 0.732], ["Mg", 0.3187, 0.8579, 0.9128], ["Mg", 0.2752, 0.8629, 0.5641], ["Mg", 0.7883, 0.4998, 0.4761], ["Mg", 0.2018, 0.2546, 0.9532], ["O", 0.881, 0.3228, 0.7233], ["P", 0.2301, 0.6823, 0.8667], ["O", 0.7505, 0.3322, 0.4676], ["O", 0.1239, 0.8811, 0.5966], ["O", 0.7721, 0.6856, 0.475], ["O", 0.6235, 0.1319, 0.4422], ["Mg", 0.7894, 0.0655, 0.912], ["O", 0.8835, 0.3577, 0.9899], ["Mg", 0.2284, 0.1134, 0.6806]]}, "structure_after_r2scan": {"lattice_angstrom": [[10.88, 0.0, 0.0], [0.0, 10.88, 0.0], [0.0, 0.0, 31.945]], "sites_fractional": [["Si", 0.9883, 0.9736, 0.4234], ["Si", 0.2642, 0.2815, 0.4286], ["Si", 0.0282, 0.5179, 0.4282], ["Si", 0.2303, 0.7229, 0.4199], ["Si", 0.5203, 0.0345, 0.427], ["Si", 0.7212, 0.244, 0.4283], ["Si", 0.474, 0.4906, 0.4266], ["Si", 0.7883, 0.764, 0.4301], ["Si", 0.1248, 0.3765, 0.3835], ["Si", 0.3734, 0.1333, 0.3848], ["Si", 0.1209, 0.8679, 0.3792], ["Si", 0.372, 0.6193, 0.3794], ["Si", 0.6159, 0.3772, 0.3838], ["Si", 0.8721, 0.1285, 0.3887], ["Si", 0.6279, 0.8735, 0.3906], ["Si", 0.8795, 0.621, 0.3845], ["Si", 0.9971, 0.2469, 0.3425], ["Si", 0.2508, 0.0018, 0.3413], ["Si", 0.997, 0.7441, 0.3385], ["Si", 0.2469, 0.4966, 0.3386], ["Si", 0.497, 0.2526, 0.3398], ["Si", 0.7504, 0.9995, 0.3437], ["Si", 0.504, 0.7527, 0.3426], ["Si", 0.7476, 0.4989, 0.3418], ["Si", 0.125, 0.125, 0.298], ["Si", 0.375, 0.375, 0.298], ["Si", 0.125, 0.625, 0.298], ["Si", 0.375, 0.875, 0.298], ["Si", 0.625, 0.125, 0.298], ["Si", 0.875, 0.375, 0.298], ["Si", 0.625, 0.625, 0.298], ["Si", 0.875, 0.875, 0.298], ["Si", 0.0, 0.0, 0.2554], ["Si", 0.25, 0.25, 0.2554], ["Si", 0.0, 0.5, 0.2554], ["Si", 0.25, 0.75, 0.2554], ["Si", 0.5, 0.0, 0.2554], ["Si", 0.75, 0.25, 0.2554], ["Si", 0.5, 0.5, 0.2554], ["Si", 0.75, 0.75, 0.2554], ["Si", 0.125, 0.375, 0.2129], ["Si", 0.375, 0.125, 0.2129], ["Si", 0.125, 0.875, 0.2129], ["Si", 0.375, 0.625, 0.2129], ["Si", 0.625, 0.375, 0.2129], ["Si", 0.875, 0.125, 0.2129], ["Si", 0.625, 0.875, 0.2129], ["Si", 0.875, 0.625, 0.2129], ["Si", 0.0, 0.25, 0.1703], ["Si", 0.25, 0.0, 0.1703], ["Si", 0.0, 0.75, 0.1703], ["Si", 0.25, 0.5, 0.1703], ["Si", 0.5, 0.25, 0.1703], ["Si", 0.75, 0.0, 0.1703], ["Si", 0.5, 0.75, 0.1703], ["Si", 0.75, 0.5, 0.1703], ["Si", 0.125, 0.125, 0.1277], ["Si", 0.375, 0.375, 0.1277], ["Si", 0.125, 0.625, 0.1277], ["Si", 0.375, 0.875, 0.1277], ["Si", 0.625, 0.125, 0.1277], ["Si", 0.875, 0.375, 0.1277], ["Si", 0.625, 0.625, 0.1277], ["Si", 0.875, 0.875, 0.1277], ["Si", 0.0056, 0.9921, 0.0843], ["Si", 0.2539, 0.2474, 0.0844], ["Si", 0.999, 0.5036, 0.0863], ["Si", 0.2513, 0.7519, 0.0814], ["Si", 0.4984, 0.0006, 0.0849], ["Si", 0.7451, 0.2536, 0.0893], ["Si", 0.4971, 0.5038, 0.0821], ["Si", 0.7505, 0.7487, 0.0833], ["Si", 0.1251, 0.378, 0.0459], ["Si", 0.374, 0.1201, 0.0395], ["Si", 0.1341, 0.8802, 0.0349], ["Si", 0.3764, 0.6301, 0.0347], ["Si", 0.6307, 0.3743, 0.0436], ["Si", 0.8674, 0.1241, 0.0514], ["Si", 0.6214, 0.8744, 0.0416], ["Si", 0.8831, 0.628, 0.0403], ["Si", 0.9809, 0.2549, 0.0107], ["Si", 0.2768, 0.9957, 0.9827], ["Si", 0.025, 0.7266, 0.9937], ["Si", 0.2239, 0.5122, 0.9981], ["Si", 0.5276, 0.2286, 0.0017], ["Si", 0.7338, 0.0239, 0.0059], ["Si", 0.4921, 0.7782, 0.9913], ["Si", 0.7864, 0.4693, 0.0038], ["O", 0.9775, 0.4667, 0.4733], ["O", 0.2482, 0.0015, 0.5266], ["Mg", 0.0611, 0.3363, 0.5127], ["O", 0.0772, 0.0816, 0.766], ["O", 0.5749, 0.6969, 0.8608], ["O", 0.3272, 0.7001, 0.5481], ["Mg", 0.8497, 0.1439, 0.5734], ["P", 0.988, 0.8767, 0.583], ["O", 0.4463, 0.109, 0.7872], ["Mg", 0.4945, 0.8577, 0.6703], ["P", 0.1138, 0.1603, 0.8035], ["Mg", 0.1373, 0.6182, 0.7782], ["O", 0.2618, 0.5099, 0.633], ["O", 0.3012, 0.7827, 0.4599], ["O", 0.2129, 0.2585, 0.7948], ["O", 0.0537, 0.1661, 0.978], ["O", 0.2297, 0.5055, 0.743], ["Mg", 0.918, 0.7521, 0.7867], ["O", 0.6782, 0.814, 0.5569], ["Mg", 0.3833, 0.6073, 0.7429], ["O", 0.8847, 0.8761, 0.4443], ["P", 0.6201, 0.9375, 0.5731], ["O", 0.9737, 0.7753, 0.9484], ["Mg", 0.4028, 0.5922, 0.659], ["O", 0.3185, 0.1197, 0.9525], ["O", 0.8139, 0.9836, 0.9658], ["Mg", 0.4146, 0.6899, 0.4966], ["O", 0.1927, 0.3988, 0.5518], ["O", 0.658, 0.3635, 0.6641], ["O", 0.567, 0.7394, 0.9487], ["Mg", 0.283, 0.5474, 0.5725], ["Mg", 0.8838, 0.825, 0.8888], ["Mg", 0.3167, 0.3488, 0.7494], ["Mg", 0.3247, 0.3552, 0.5107], ["O", 0.6267, 0.9055, 0.7064], ["O", 0.9636, 0.5768, 0.7844], ["O", 0.6961, 0.046, 0.5586], ["O", 0.969, 0.9148, 0.5363], ["O", 0.0011, 0.5269, 0.6773], ["Mg", 0.5116, 0.0178, 0.8339], ["Mg", 0.8553, 0.2602, 0.7811], ["Mg", 0.1501, 0.4094, 0.8709], ["O", 0.8484, 0.0659, 0.6929], ["O", 0.2115, 0.8159, 0.8598], ["Mg", 0.4505, 0.08, 0.7266], ["O", 0.2828, 0.6257, 0.8212], ["O", 0.9497, 0.8614, 0.8333], ["O", 0.4526, 0.9578, 0.8901], ["Mg", 0.6886, 0.721, 0.6147], ["O", 0.9641, 0.4331, 0.8759], ["O", 0.3583, 0.9672, 0.6905], ["O", 0.9637, 0.0507, 0.9017], ["O", 0.2739, 0.4267, 0.9595], ["O", 0.521, 0.1898, 0.8621], ["O", 0.6249, 0.3193, 0.5733], ["Mg", 0.1383, 0.0756, 0.8959], ["Mg", 0.7179, 0.0266, 0.7378], ["O", 0.1331, 0.2532, 0.8996], ["O", 0.7395, 0.6888, 0.8046], ["Mg", 0.9982, 0.9821, 0.9579], ["O", 0.3311, 0.3977, 0.8655], ["Mg", 0.7661, 0.9396, 0.6592], ["O", 0.9223, 0.7502, 0.5846], ["Mg", 0.5873, 0.2207, 0.7784], ["Mg", 0.8316, 0.794, 0.5236], ["O", 0.1704, 0.0667, 0.8353], ["O", 0.1149, 0.6067, 0.9789], ["O", 0.7409, 0.1164, 0.7928], ["Mg", 0.9863, 0.3432, 0.6684], ["Mg", 0.4647, 0.1251, 0.916], ["O", 0.5141, 0.5699, 0.4669], ["Mg", 0.6479, 0.5397, 0.673], ["O", 0.9187, 0.9788, 0.6088], ["O", 0.7629, 0.5557, 0.6181], ["P", 0.6081, 0.726, 0.8147], ["O", 0.1242, 0.2331, 0.6503], ["O", 0.204, 0.2581, 0.475], ["O", 0.6095, 0.177, 0.7191], ["O", 0.0872, 0.013, 0.4588], ["O", 0.3527, 0.2288, 0.7062], ["Mg", 0.2599, 0.9554, 0.4673], ["O", 0.545, 0.688, 0.6493], ["Mg", 0.4975, 0.3097, 0.6805], ["Mg", 0.9783, 0.9709, 0.7291], ["Mg", 0.2173, 0.8578, 0.7077], ["O", 0.8282, 0.6496, 0.886], ["O", 0.4223, 0.2976, 0.6149], ["Mg", 0.7617, 0.2344, 0.6873], ["O", 0.7306, 0.9318, 0.8774], ["O", 0.373, 0.3841, 0.4457], ["O", 0.7277, 0.5059, 0.9589], ["Mg", 0.9919, 0.0956, 0.6516], ["Mg", 0.9516, 0.2539, 0.8861], ["O", 0.4338, 0.2344, 0.539], ["O", 0.4806, 0.492, 0.707], ["O", 0.7348, 0.3873, 0.8042], ["Mg", 0.4465, 0.5112, 0.8373], ["O", 0.1112, 0.7996, 0.7616], ["Mg", 0.6669, 0.6049, 0.9109], ["O", 0.6271, 0.119, 0.9855], ["O", 0.5066, 0.2872, 0.9537], ["O", 0.9804, 0.1956, 0.5369], ["O", 0.6228, 0.9236, 0.6215], ["Mg", 0.5877, 0.8463, 0.8984], ["O", 0.9965, 0.2232, 0.8207], ["O", 0.7334, 0.5813, 0.725], ["Mg", 0.0768, 0.0607, 0.5176], ["O", 0.1297, 0.6022, 0.8779], ["O", 0.7682, 0.2428, 0.899], ["Mg", 0.6744, 0.35, 0.9351], ["Mg", 0.7987, 0.9571, 0.8182], ["Mg", 0.8559, 0.5266, 0.8344], ["O", 0.8668, 0.247, 0.6282], ["O", 0.4738, 0.3767, 0.7895], ["Mg", 0.9074, 0.6385, 0.6397], ["Mg", 0.4169, 0.0666, 0.5242], ["Mg", 0.7347, 0.7643, 0.7195], ["O", 0.522, 0.6358, 0.7884], ["O", 0.4378, 0.0023, 0.4679], ["Mg", 0.6562, 0.3114, 0.8556], ["O", 0.1817, 0.9487, 0.9422], ["P", 0.4866, 0.3263, 0.5724], ["Mg", 0.1149, 0.8991, 0.8145], ["Mg", 0.7439, 0.3804, 0.6128], ["O", 0.3845, 0.8799, 0.9743], ["O", 0.4377, 0.4509, 0.5554], ["O", 0.3018, 0.7002, 0.696], ["O", 0.3427, 0.6716, 0.8977], ["O", 0.1307, 0.6239, 0.4394], ["Mg", 0.1765, 0.5589, 0.6858], ["O", 0.8105, 0.7701, 0.663], ["O", 0.4837, 0.9424, 0.5606], ["Mg", 0.3796, 0.2527, 0.828], ["O", 0.1014, 0.9851, 0.6854], ["O", 0.5842, 0.862, 0.8059], ["O", 0.5795, 0.4517, 0.8896], ["Mg", 0.4147, 0.4187, 0.9188], ["O", 0.8366, 0.8848, 0.7559], ["Mg", 0.2306, 0.3358, 0.6133], ["Mg", 0.6177, 0.486, 0.7616], ["Mg", 0.9745, 0.5827, 0.9115], ["Mg", 0.8955, 0.5041, 0.7315], ["Mg", 0.3192, 0.8552, 0.9123], ["Mg", 0.2753, 0.8607, 0.5625], ["Mg", 0.7959, 0.501, 0.4728], ["Mg", 0.1986, 0.2582, 0.955], ["O", 0.8898, 0.323, 0.7231], ["P", 0.242, 0.6774, 0.8644], ["O", 0.7548, 0.3336, 0.4662], ["O", 0.1218, 0.8684, 0.5954], ["O", 0.7787, 0.6878, 0.4756], ["O", 0.6258, 0.1327, 0.4425], ["Mg", 0.7896, 0.0682, 0.9108], ["O", 0.8846, 0.3572, 0.9891], ["Mg", 0.2341, 0.1119, 0.682]]}, "definitions": "The barrier for holes is the channel's valence edge less the insulator's, and that for electrons is the insulator's conduction edge less the channel's. By our own rule, the glass's valence edge passes over one filled level for every 20 anions, which in oxides usually puts it 0.2 to 0.7 eV under the highest, and with nitrogen can put it further. Its conduction edge passes over up to as many empty levels that are spread over fewer than ten atoms.", "run_times": ["r²SCAN and HSE06 on the channel's crystal in our DFT code (8 atoms): 26 s on 16 vCPUs (Intel Xeon).", "melt, quench and vibrations of the glass with PET-MAD, 6 runs (129 atoms): 1,423 to 2,950 s each on 4 vCPUs (AMD EPYC, Intel Xeon).", "r²SCAN relaxation of the glass in our DFT code, 6 runs (129 atoms): 160 to 413 s each on 16 vCPUs (Intel Xeon).", "levels of the glass in our DFT code, once with HSE06 and twice with dielectric-dependent PBE0, 6 runs (129 atoms): 601 to 779 s each on 16 vCPUs (Intel Xeon).", "melt and quench of the insulator on the channel with PET-MAD, 10 runs (243 atoms): 564 to 1,978 s each on 16 vCPUs (AMD EPYC, Intel Xeon).", "r²SCAN relaxation of the stack in our DFT code, 10 runs (243 atoms): 98 to 463 s each on 16 vCPUs (AMD EPYC, Intel Xeon)."]}